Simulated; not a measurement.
{"formula": "Ba14Ir3Au6", "space_group": "P3m1", "property": "Bader charges", "method": {"name": "r²SCAN, with Bader's analysis of the density", "program": "our DFT code", "known_error": "In our tests on over 100 crystals, our DFT code's and VASP's mean charges of an element differed by 0.01 e in the median, and by about 0.3 e at most, in perchlorates, where our DFT code's match a calculation with all the electrons."}, "notes": ["Sites are numbered by element in the order of the structure's list, and are given only where an element's atoms differ by 0.05 e or more.", "A Bader charge is not an oxidation state: in a salt it's usually smaller, and in an alloy it also counts how the atoms share the space.", "Our own script averages the atoms' charges, and gives any maximum of the density on a bond between two like atoms of a non-metal or metalloid to those atoms.", "Electrons between the atoms, as in an electride, count as an atom's unless the density has a maximum there.", "The values leave out spin–orbit coupling."], "values": {"mean_charges_e": {"Ba": 1.06, "Ir": -1.91, "Au": -1.52}, "charges_of_unlike_sites_e": {"Ba1": 1.05, "Ba2": 1.08, "Ba3": 1.01, "Ba4": 1.04, "Ba5": 1.09, "Ba6": 1.11, "Ir1": -1.98, "Ir2": -1.93, "Ir3": -1.82}, "mean_basin_volumes_Å3": {"Ba": 34.0, "Ir": 44.3, "Au": 46.9}}, "structure": {"cell": {"a": 11.382, "c": 7.927}, "sites": [["Ba", "1a", 0, 0, 0], ["Ba", "1b", "1/3", "2/3", 0.4895], ["Ba", "3d", 0.1223, 0.8777, 0.5524], ["Ba", "3d", 0.2106, 0.7894, 0.0398], ["Ba", "3d", 0.5439, 0.4561, 0.701], ["Ba", "3d", 0.7935, 0.2065, 0.2374], ["Ir", "1a", 0, 0, 0.3579], ["Ir", "1b", "1/3", "2/3", 0.8482], ["Ir", "1c", "2/3", "1/3", 0.4662], ["Au", "3d", 0.4783, 0.5217, 0.3082], ["Au", "3d", 0.8535, 0.1465, 0.8213]], "relaxed_in": "r²SCAN", "starting_structure": "a calculated one from the Alexandria database"}, "ground_state": {"method": "r²SCAN", "program": "our DFT code", "energy_above_hull_meV_per_atom": 48, "magnetic_order": "none"}, "run_times": {"this_property": ["Our DFT code, r²SCAN single point with Bader charges (23 atoms, 144 k-points): 1.7 min on 16 vCPUs (Intel Xeon)."]}}